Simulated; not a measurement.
{"formula": "Ca3Pt8Ga", "space_group": "R3m", "property": "orbital make-up of the electronic states", "method": {"name": "r²SCAN, with Löwdin's projections of the states", "program": "our DFT code", "known_error": "In our tests on 61 crystals, our DFT code and VASP agreed within 0.05 eV on a centre and 1 point on a share nine times in ten, but another choice of orbitals often changes a share by 10 to 60% of itself, and typically moves a centre by 0.1 eV, or by 0.3 for an early metal's d and 0.7 for a metal's p."}, "notes": ["Our DFT code projects the states on free atoms' orbitals, made orthogonal by Löwdin's method, and our own script averages over energy, so counts and shares are approximate.", "A shell's centre is the mean energy of the middle 80% of its filled states, over all its element's atoms, and its marks are the means around their 10% and 90% points. Its count includes its share of the bonds, so a formally empty shell has one too.", "Energies are from the Fermi level, and states are counted down to −12 eV, or −17 for Ga 4s and Ga 4p. A shell may have gaps between its marks, so its centre is a mean and needn't be a level. Weight in a distant band can pull a mark far out, and the centre too.", "Densities of states are of both spins, and are converged to about 5%, except beside narrow peaks and in dips. Those at the Fermi level are averaged over about 0.1 eV, so beside a steep edge they take in its tail.", "The rest of the states lies in shells that aren't named, such as most elements' outer s, or in no orbital, as between the atoms. Most metals' empty p shells aren't projected on, so their neighbours' counts and shares take in part of that weight.", "The empty d shell of Ca is projected on for the shares, and not for the counts.", "The d shell of Ca is wide enough to take in part of the neighbours' states, so its weight at the Fermi level can be too high.", "These states are calculated without spin–orbit coupling, which would split Pt 5d."], "values": {"filled_shells": {"Pt 5d": {"electrons_per_atom": 9.1, "centre_eV": -3.34, "lower_mark_eV": -5.5, "upper_mark_eV": -1.3}, "Ga 4s": {"electrons_per_atom": 1.6, "centre_eV": -5.57, "lower_mark_eV": -8.5, "upper_mark_eV": -0.9}, "Ga 4p": {"electrons_per_atom": 2.0, "centre_eV": -3.91, "lower_mark_eV": -6.5, "upper_mark_eV": -1.0}}, "states_at_the_fermi_level_per_eV_per_atom": 0.43, "mean_states_per_eV_per_atom_in_ranges_from_the_fermi_level": {"−1.5 to 0 eV": 0.63, "−0.3 to 0 eV": 0.36, "0 to 0.3 eV": 0.53, "0 to 1.5 eV": 0.41}, "shares_at_the_fermi_level_percent": {"Pt 5d": 63, "Ca 3d": 9, "Ga 4p": 7, "the rest": 21}, "states_at_the_fermi_level_per_eV_per_atom_of_its_element": {"Ca 3d": 0.16, "Pt 5d": 0.41, "Ga 4s": 0.025, "Ga 4p": 0.37}}, "structure": {"cell": {"a": 5.396, "c": 26.3}, "sites": [["Ca", "3a", 0, 0, 0], ["Ca", "3a", 0, 0, 0.1299], ["Ca", "3a", 0, 0, 0.5158], ["Pt", "3a", 0, 0, 0.3155], ["Pt", "3a", 0, 0, 0.8168], ["Pt", "9b", 0.1663, 0.8337, 0.4], ["Pt", "9b", 0.1665, 0.8335, 0.9001], ["Ga", "3a", 0, 0, 0.6502]], "relaxed_in": "r²SCAN", "starting_structure": "a calculated one from the Alexandria database"}, "ground_state": {"method": "r²SCAN", "program": "our DFT code", "energy_above_hull_meV_per_atom": 64, "magnetic_order": "none"}, "notes_on_the_results": {"notes": ["Within 1.5 eV of the Fermi level the density of states, per eV and atom and averaged over about 0.1 eV, is highest (1.12) at −1.30 eV. Within 1.5 eV of the Fermi level it is lowest (0.18) at +1.45 eV."]}, "run_times": {"this_property": ["Our DFT code, r²SCAN single point with density of states, 2 runs (12 atoms, 8×8×8 k-mesh, 14×14×14 k-mesh for the density of states): 62 to 75 s each on 16 vCPUs (AMD EPYC).", "Of these, the runs added for the analysis of the shells (methods run: r²SCAN) used 20 vCPU-minutes.", "Of these, the runs added for the analysis of the Fermi level (methods run: r²SCAN) used 17 vCPU-minutes.", "A calculation may also rest on runs that weren't added for it."]}}